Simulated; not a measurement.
{"formula": "Bi(HSeO3)(SeO3)", "space_group": "Cc", "property": "piezoelectric response", "method": {"name": "r²SCAN+rVV10, from the Berry phases and stresses of strained cells, the Born charges and the vibrations at Γ, at 0 K, with the response to a field in r²SCAN", "program": "dft", "known_error": "In our tests of r²SCAN on three crystals like wurtzite, d₃₃ was 2 to 20% from the measured one, and a soft crystal's coefficients, or those whose electrons' and atoms' parts largely cancel, can be much further off."}, "notes": ["The H nuclei's zero-point motion is left out, and can change the response greatly where a hydrogen bond is short or a group of atoms turns easily.", "The coefficients are the independent ones of one domain, in Voigt's notation, with x along a and y in the plane of a and b. e is for a held strain, and d for a free crystal. Both change sign in the inverted crystal.", "The values leave out spin–orbit coupling.", "The remaining notes are on the crystal's structure and ground state.", "Without spin–orbit coupling, a wide gap in r²SCAN+rVV10 of an oxide of Bi is typically within about 10% of the measured edge of absorption.", "With spin–orbit coupling a gap in r²SCAN+rVV10 is usually too narrow, so it needn't be nearer the real one than the gap without."], "values": {"largest_longitudinal_e_C_per_m2": 0.86, "largest_longitudinal_d_pC_per_N": 9.6, "largest_shear_d_pC_per_N": 11.5, "size_of_hydrostatic_d_pC_per_N": 8.4, "largest_longitudinal_g_mV_m_per_N": 84.9, "largest_thickness_coupling_k2_percent": 8.2, "largest_shear_thickness_coupling_k2_percent": 1.5, "largest_clamped_film_e31f_C_per_m2": 0.6, "largest_harvesting_figure_GPa": 3.5, "e_C_per_m2": {"e11": 0.02, "e12": -0.09, "e13": 0.28, "e15": 0.19, "e24": -0.03, "e26": -0.11, "e31": 0.61, "e32": 0.04, "e33": 0.4, "e35": 0.34}, "d_pC_per_N": {"d11": -2.0, "d12": -2.4, "d13": 6.1, "d15": 4.7, "d24": -2.3, "d26": -8.5, "d31": 4.6, "d32": -0.3, "d33": 4.0, "d35": 7.7}, "elastic_constants_GPa": {"C11": 89.3, "C12": 7.7, "C13": 26.6, "C22": 44.4, "C23": 6.2, "C33": 49.2, "C44": 11.2, "C55": 30.8, "C66": 12.7, "C15": 12.5, "C25": -1.2, "C35": 10.6, "C46": 1.0}}, "structure": {"cell": {"a": 5.585, "b": 6.73, "c": 15.044, "beta": 90.17}, "sites": [["Bi", "4a", 0, 0.2058, 0], ["H", "4a", -0.0855, -0.1336, 0.7089], ["Se", "4a", 0.4789, 0.1176, 0.1334], ["Se", "4a", 0.4879, 0.2472, 0.8471], ["O", "4a", 0.2166, 0.153, 0.4047], ["O", "4a", 0.2423, 0.2562, 0.6289], ["O", "4a", 0.2517, 0.3504, 0.9012], ["O", "4a", 0.2737, 0.2976, 0.1124], ["O", "4a", 0.4689, 0.0258, 0.0249], ["O", "4a", 0.5017, 0.4244, 0.7607]], "relaxed_in": "r²SCAN+rVV10", "starting_structure": "a calculated one from the Materials Project"}, "ground_state": {"method": "r²SCAN+rVV10", "program": "dft", "energy_above_hull_meV_per_atom": 7, "magnetic_order": "none"}, "notes_on_the_results": {"notes": ["The longitudinal e is largest in size along (x, y, z) = (0.61, 0.00, 0.79), at +0.86 C/m². Of that, +0.03 comes from the electrons with the atoms held, and +0.83 from the atoms' shifts.", "A plate's most nearly longitudinal thickness vibration has a coupling k² of up to 8.2%, with the plate's normal along (x, y, z) = (0.27, 0.00, 0.96). Along it, the static permittivity with the cell held is 9.6, and the stiffness against stretching is 66 GPa. A shear thickness vibration's k² is up to 1.5%, with the normal along b. Its motion is along (x, y, z) = (0.91, 0.00, 0.42), with an e of 0.12 C/m² in size and a stiffness at zero field of 13.2 GPa. The static permittivity along that normal is 7.4.", "In a film that its substrate holds in the plane, the transverse coefficient e₃₁,f, which is the charge on its faces for a stretch in the plane, is up to 0.60 C/m² in size, with the film's normal along (x, y, z) = (−0.41, 0.00, 0.91). With that normal, e₃₁,f is +0.60 C/m² for a stretch along (x, y, z) = (0.91, 0.00, 0.41), against +0.05 for one across that. Of the +0.60, −0.05 comes from the electrons with the atoms held, and +0.65 from the atoms' shifts. The harvesting figure e₃₁,f²/ε is up to 3.5 GPa, with the normal along (x, y, z) = (−0.35, 0.00, 0.94), where e₃₁,f is 0.59 C/m² in size and the film's relative permittivity is 11.2.", "In size, the largest longitudinal d is 9.6 pC/N, along (x, y, z) = (0.56, 0.00, 0.83). The largest voltage coefficient g of a plate with electrodes on its faces, which is d over the free crystal's permittivity, both along its normal, is 84.9 mV m/N, along (x, y, z) = (0.37, 0.00, 0.93). The largest shear coefficient of any cut is 11.5 pC/N in size, with the field along (x, y, z) = (0.73, 0.45, 0.50), and the shear in a plane that contains the field. The hydrostatic coefficient, which is the polarisation that an equal pressure on all sides gives, is 8.4 pC/N in size."]}, "run_times": {"this_property": ["r²SCAN+rVV10 finite-difference Γ-point phonons with their ground state (20 atoms, 32 k-points): 3.6 min on 16 vCPUs (AMD EPYC).", "r²SCAN DFPT permittivity and Born charges with their ground state (20 atoms, 32 k-points, further k-points of its own for the field's response): 27 s on 16 vCPUs (AMD EPYC).", "r²SCAN+rVV10 single point with Berry-phase polarisation, 9 runs (20 atoms, 72 k-points): 6 to 19 s each on 16 vCPUs, summing to 96 s.", "Together these used 91 vCPU-minutes."]}}